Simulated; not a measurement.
{"formula": "Ca2Pt4CuAs3", "space_group": "P-4m2", "property": "relaxed structure and formation energy", "method": {"name": "r²SCAN", "program": "our DFT code", "known_error": "On compounds other than oxides and halides in our tests, it missed measured formation enthalpies by 0.06 eV per atom and volumes by 1.6% on average. Its competing phases and elements may have used any of our builds. Put on one zero, their energies agreed within 0.13 meV per atom in nine of ten, but about one magnetic run in fifty ended in another state."}, "notes": ["A learned potential took the relaxation's first steps, and DFT finished it. No distortion of lower symmetry was looked for, except any that an order of spins or orbitals brings, so the crystal may be unstable against one.", "The values with spin–orbit coupling rest on a further run, with no atom moved. All the others leave it out. In our tests on six compounds, our DFT code and VASP differed by 0.01 eV per atom on average in the coupling's effect on the formation energy.", "The hull is built from a list of measured and predicted phases of these elements, in the same method. Most of those were relaxed by a learned potential and then loosely by DFT, which in a few left the potential's cell as it was.", "In our tests the cohesive energies of 22 transition metals missed by 0.4 eV per atom on average, and a compound carries its elements' errors in proportion.", "The states at the Fermi level are averaged over about 0.1 eV.", "A label such as Pt1 counts that element's sites, in the structure's order.", "Our list of phases has no other structure of this formula, so none was compared."], "structure": {"cell": {"a": 4.336, "c": 9.899}, "sites": [["Ca", "2g", 0, 0.5, 0.2552], ["Pt", "1a", 0, 0, 0], ["Pt", "1b", 0.5, 0.5, 0], ["Pt", "2g", 0, 0.5, 0.6236], ["Cu", "1c", 0.5, 0.5, 0.5], ["As", "1d", 0, 0, 0.5], ["As", "2g", 0, 0.5, 0.8666]], "relaxed_in": "r²SCAN", "before_relaxation": {"source": "a calculated one from the Alexandria database", "space_group": "P-4m2", "cell": {"a": 4.406, "c": 9.893}, "sites": [["Ca", "2g", 0, 0.5, 0.2561], ["Pt", "1a", 0, 0, 0], ["Pt", "1b", 0.5, 0.5, 0], ["Pt", "2g", 0, 0.5, 0.6232], ["Cu", "1c", 0.5, 0.5, 0.5], ["As", "1d", 0, 0, 0.5], ["As", "2g", 0, 0.5, 0.8687]]}}, "values": {"formation_energy_eV_per_atom": -0.753, "energy_above_hull_meV_per_atom": 93, "cohesive_energy_eV_per_atom": 4.69, "band_gap_eV": 0.0, "states_at_fermi_level_per_eV_per_atom": 0.43, "unenhanced_sommerfeld_coefficient_mJ_per_K2_per_mol_of_atoms": 1.01, "density_g_per_cm3": 10.25, "volume_Å3_per_atom": 18.61, "magnetic_order": "none", "formation_energy_with_spin_orbit_eV_per_atom": -0.73, "band_gap_with_spin_orbit_eV": 0.0, "states_at_fermi_level_with_spin_orbit_per_eV_per_atom": 0.43, "dimensions_of_bonding": 3, "is_polar": false, "nearest_neighbours_Å": {"Pt–As": 2.41, "Pt–Cu": 2.49, "Ca–Cu": 3.25}, "neighbours": {"Ca": "2 Cu at 3.25 Å, 6 As (2 at 3.25 and 4 at 3.29 Å) and 8 Pt (4 at 3.29 and 4 at 3.33 Å) [CaAs₆ trigonal prism; 1 more As at 3.85 Å]", "Pt1 and Pt2": "4 As at 2.54 Å, 4 Pt at 3.07 Å and 4 Ca at 3.33 Å [PtAs₄ tetrahedron, angles 106 to 117°]", "Pt3": "3 As (1 at 2.41 and 2 at 2.49 Å), 2 Cu at 2.49 Å and 4 Ca at 3.29 Å", "Cu": "4 Pt at 2.49 Å, 4 As at 3.07 Å and 4 Ca at 3.25 Å", "As1": "4 Pt at 2.49 Å, 4 Cu at 3.07 Å and 4 Ca at 3.25 Å", "As2": "5 Pt (1 at 2.41 and 4 at 2.54 Å) and 4 Ca at 3.29 Å"}, "lowest_mixture_of_other_formulas": [{"formula": "CaPt4As6", "space_group": "C2/c", "share_of_atoms": 0.367, "formation_energy_eV_per_atom": -0.748, "structure_is_by_analogy": true}, {"formula": "CaPtAs", "space_group": "I4_1md", "share_of_atoms": 0.3, "formation_energy_eV_per_atom": -1.153, "structure_is_from": "Alexandria"}, {"formula": "CaPt2", "space_group": "Fd-3m", "share_of_atoms": 0.2, "formation_energy_eV_per_atom": -1.024, "structure_is_from": "the Materials Project"}, {"formula": "PtCu3", "space_group": "Pm-3m", "share_of_atoms": 0.133, "formation_energy_eV_per_atom": -0.158, "structure_is_from": "the Materials Project"}], "energy_above_that_mixture_meV_per_atom": 93}, "notes_on_the_results": {"notes": ["Through its 6 As, Ca shares faces with 2 Ca, edges with 2 Ca, 9 Pt and 2 Cu, and corners with 8 Ca (Ca–As–Ca 124 to 137°), 10 Pt and 4 Cu. Through their 4 As, Pt1 and Pt2 each share edges with 4 Ca and 4 Pt, and corners with 8 Ca and 8 Pt (Pt–As–Pt 117 to 121°). Through its 3 As, Pt3 shares edges with 5 Ca and 2 Cu, and corners with 2 Ca, 10 Pt (Pt–As–Pt 104 to 121°) and 4 Cu. Through its 4 As, Cu shares edges with 4 Ca, 4 Pt and 4 Cu, and corners with 8 Ca, 8 Pt and 4 Cu (Cu–As–Cu 180°).", "The formation energy is relative to fcc Ca, fcc Pt, fcc Cu and black As (not its usual form).", "No lower state came from starting with parallel or opposed spins."]}, "run_times": {"relaxation_and_ground_state": ["The learned potential PET-MAD, first guess at the structure, which DFT may not use (10 atoms): 12 s on 4 vCPUs (Intel Xeon).", "Our DFT code, r²SCAN single point, 9 runs (10 atoms): from 19 s (64 k-points, spin-polarised) to 46 s (192 k-points, spin-polarised, light settings) on 4 vCPUs, summing to 4.8 min.", "Our DFT code, r²SCAN single point, 3 runs (20 atoms, spin-polarised, light settings): from 17 s (98 k-points) to 52 s (96 k-points) on 16 vCPUs, summing to 1.8 min.", "Our DFT code, r²SCAN relaxation (10 atoms, 196 k-points, 6 steps): 32 s on 4 vCPUs (AMD EPYC).", "Our DFT code, r²SCAN single point with band energies (10 atoms, 256 k-points, bands at 126 k-points): 23 s on 16 vCPUs (Intel Xeon).", "Our DFT code, r²SCAN single point with density of states (10 atoms, 147 k-points, 1,176-point k-mesh for the density of states): 43 s on 4 vCPUs (Intel Xeon).", "Our DFT code, r²SCAN+SOC single point with density of states (10 atoms, 147 k-points, 1,176-point k-mesh for the density of states): 42 s on 16 vCPUs (AMD EPYC).", "Together these used 71 vCPU-minutes."]}}